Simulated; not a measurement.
{"formula": "Y3Mg3CuSn2", "space_group": "P-62m", "property": "phonon-limited electrical resistivity", "method": {"name": "An attempt at harmonic phonons and their coupling to the electrons by linear response in PBEsol, with spin–orbit coupling, and then at the Boltzmann equation, whose result our own script scales to the converged plasma energy", "program": "dft"}, "notes": ["The second relaxation has no spin–orbit coupling.", "It's in PBEsol since we don't run r²SCAN's linear response with spin–orbit coupling."], "caution": "Some of these results are doubtful; see the notes after them.", "values": {"resistivity_300K_microohm_cm": null}, "structure": {"cell": {"a": 7.466, "c": 4.437}, "sites": [["Y", "3f", 0.4041, 0, 0], ["Mg", "3g", 0.7671, 0, 0.5], ["Cu", "1a", 0, 0, 0], ["Sn", "2d", "1/3", "2/3", 0.5]], "relaxed_in": "r²SCAN", "starting_structure": "a guess, made by putting other elements into another crystal's structure, and relaxing or resizing it with learned potentials"}, "ground_state": {"method": "r²SCAN", "program": "dft", "energy_above_hull_meV_per_atom": 0, "magnetic_order": "none"}, "notes_on_the_results": {"notes": ["No value is given. It is a semimetal or a poor metal, with a plasma energy of 1.5 eV in PBEsol, whose few carriers depend too much on the functional and the mesh.", "The run's numbers follow all the same. They may be far off.", "The DFT code relaxed the crystal again in PBEsol, where its volume is 2.9% smaller. Linear response gave its harmonic phonons and their coupling to the electrons, with spin–orbit coupling, on a mesh that stands for a supercell 13 Å wide. The electrons' smearing of 0.4 eV, with which the phonons were calculated, can hide a weak charge-density wave. For the sums over the Fermi surface, the phonons and their coupling were interpolated onto a much denser mesh.", "By the Boltzmann equation, phonons give a perfect crystal 91.9 μΩ cm at 300 K, as the inverse of its mean conductivity. It is 114 in the plane of a and b, and 66.0 along c.", "Carriers, in PBEsol: a plasma energy of 1.48 eV, 0.31 states per eV per atom at the Fermi level, and a root mean square speed of 0.25 × 10⁶ m/s. The plasma energy is a root mean square over directions. It is 1.35 in the plane of a and b, and 1.69 along c.", "Scattering: λ = 0.18, and λ_tr = 0.18 with each collision counted by how much it turns the current. Half of λ_tr comes from phonons under 15.4 meV. The lifetime, by Drude's formula, is 24.4 fs.", "In μΩ cm, the resistivity is 1207 λ_tr over the square of the plasma energy in eV, times 0.96 for how fully 300 K excites the phonons, and times 0.97 for the rest: the current favours the states that scatter least, and the bands change within kT of the Fermi level. With only the temperature and the phonons' excitation changed, as in Ziman's formula, it rises by 0.358% per K at 300 K, and falls to 15.6 μΩ cm at 77 K, where that formula errs high. Half of the resistivity at 77 K comes from phonons under 12.2 meV.", "The mean free path, weighted by the current, is 7.01 nm. A square wire 8 nm wide along c, the best of three directions at right angles, would have 110 μΩ cm, if its walls scatter every electron diffusely. Wires in other directions may differ: in our two tests on cubic metals, they gave up to 7% more in NiAl, and about twice as much in ReO₃.", "By Drude's formula, the resistivity is scaled from the plasma energy on the Fermi surface's mesh to the converged one. The mean free path isn't scaled, and its change with the mesh isn't given. With an eighth of the points on the mesh for the Fermi surface, the resistivity comes out 3% lower, and changes by up to 5% along single directions, and the wire's differs by 3%. The full mesh's density of states is within 3% of the converged one. The phonons' own mesh wasn't refined. At q = (0, 0, 0.5) and q = (0.5, 0, 0.5) in the reciprocal axes of the cell that is given, where a distortion would double the primitive cell, the phonons are merely interpolated, so an instability there could be missed."], "on_the_method": {"known_error": "In our tests on 16 heavy metals it gave 0.6 to 1.3 times the measured resistivities, and typically 0.85 times. Those runs had passed the checks that this one failed."}}, "run_times": {"this_property": ["PBEsol single point, 2 runs (9 atoms): 8 s (45 k-points) and 12 s (539 k-points) on 4 vCPUs.", "PBEsol relaxation (9 atoms, 225 k-points, 5 steps): 27 s on 4 vCPUs (Intel Xeon).", "PBEsol+SOC DFPT electron–phonon coupling with its ground state, Boltzmann resistivity and Eliashberg equations (9 atoms, 324 k-points, 12-point q-mesh, 6,144-point fine k- and q-mesh): 28 min on 60 vCPUs (Intel Xeon).", "Together these used 28 vCPU-hours."]}}